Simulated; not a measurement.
{"formula": "YCoGa6", "space_group": "P4/mmm", "property": "electric field gradients and quadrupole couplings", "method": {"name": "r²SCAN", "program": "dft", "known_error": "In our tests on 74 crystals, 83 quadrupole couplings of various elements lay typically 10% from the measured ones, and within 25% four times in five, though small ones can be far off."}, "notes": ["The gradients are for atoms at rest. Vzz is the tensor's principal value of largest size. A coupling is the size of eQVzz/h, for the isotope's tabulated quadrupole moment Q (Stone, IAEA, INDC(NDS)-0833, 2021). A site's number counts its element's sites in the structure's order.", "The remaining notes are on the crystal's structure and ground state.", "r²SCAN puts the magnetic metals Cr, Fe and Co too low in energy beside many of their compounds, so one that has been made can seem unstable, most of all where that element is among its competing phases."], "caution": "Some of these results are doubtful; see the notes after them.", "values": {"sites": {"Y": {"Vzz_1e21_V_per_m2": 6.58, "asymmetry": 0.0}, "Co": {"Vzz_1e21_V_per_m2": 1.05, "asymmetry": 0.0, "isotope": "59Co", "quadrupole_coupling_size_MHz": 10.7, "highest_NQR_line_MHz": 2.29}, "Ga1": {"Vzz_1e21_V_per_m2": -1.13, "asymmetry": 0.0, "Vzz_axis": "along c (towards a neighbouring Ga)", "isotope": "69Ga", "quadrupole_coupling_size_MHz": 4.69, "highest_NQR_line_MHz": 2.34}, "Ga2": {"Vzz_1e21_V_per_m2": 6.88, "asymmetry": 0.57, "Vzz_axis": "at right angles to c", "isotope": "69Ga", "quadrupole_coupling_size_MHz": 28.5, "highest_NQR_line_MHz": 15.0}}}, "structure": {"cell": {"a": 4.098, "c": 8.171}, "sites": [["Y", "1a", 0, 0, 0], ["Co", "1b", 0, 0, 0.5], ["Ga", "2h", 0.5, 0.5, 0.1459], ["Ga", "4i", 0, 0.5, 0.3395]], "relaxed_in": "r²SCAN", "starting_structure": "a calculated one from the Alexandria database"}, "ground_state": {"method": "r²SCAN", "program": "dft", "energy_above_hull_meV_per_atom": 38, "magnetic_order": "none"}, "notes_on_the_results": {"notes": ["By Löwdin's projections, Ga1's p orbital along the axis of Vzz holds 0.78 electrons, and the two across it 0.80 each on average; Ga2's p orbital along the axis of Vzz holds 0.59 electrons, and the two across it 0.75 each on average. These counts move charge from anions to cations, so they compare only between sites with like neighbours, and to about 0.03 electron. In our tests an imbalance of under 0.2 electron followed the gradient poorly.", "At Y and Co, a coarser mesh of k-points may change the gradient by up to a quarter, or by 0.04 × 10²¹ V/m² where it is small."]}, "run_times": {"this_property": ["r²SCAN single point with electric field gradients (8 atoms, 2,744 k-points): 18 s on 16 vCPUs (Intel Xeon).", "r²SCAN single point with electric field gradients (8 atoms, 1,352 k-points): 21 s on 4 vCPUs (AMD EPYC).", "r²SCAN single point (8 atoms, 648 k-points): 18 s on 4 vCPUs (AMD EPYC).", "Together these used 7.4 vCPU-minutes."]}}